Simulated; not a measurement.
{"formula": "ZnS", "space_group": "P3m1", "property": "spin–orbit splittings at the band edges", "method": {"name": "r²SCAN with spin–orbit coupling", "program": "dft", "known_error": "In our tests on 11 semiconductors with no atom heavier than tellurium, r²SCAN's split-off energies were typically 5% under the measured ones (in Carrier and Wei, arXiv:cond-mat/0403409), while its gaps are usually too narrow, and its spin splittings have had only one test against measurement (Sakano et al., arXiv:1205.3005)."}, "notes": ["The bands, and so the gap, were made self-consistent with spin–orbit coupling, with no atom moved.", "The remaining notes are on the crystal's structure and ground state.", "The gap in r²SCAN is typically 20 to 30% too narrow, by our tests."], "values": {"r²SCAN_gap_without_the_coupling_eV": 2.72, "r²SCAN_gap_with_the_coupling_eV": 2.71, "valence_top_at": "Γ", "conduction_bottom_at": "Γ", "valence_spin_splitting_meV": 0, "valence_spin_splitting_coefficient_α_eV_Å": "under 0.05", "conduction_spin_splitting_meV": 0, "conduction_spin_splitting_coefficient_α_eV_Å": "under 0.05"}, "measured": ["Measured on ZnS (β (cubic)): band gap 3.6 eV (direct).", "Measured on ZnS (phase not stated): band gap 3.7 eV (bulk).", "Measured on ZnS (zinc-blende, F-43m): band gap 3.67 eV (298 K, direct, optical absorption)."], "structure": {"cell": {"a": 3.81, "c": 43.598}, "sites": [["Zn", "1a", 0, 0, 0], ["Zn", "1a", 0, 0, 0.143], ["Zn", "1a", 0, 0, 0.3572], ["Zn", "1a", 0, 0, 0.5714], ["Zn", "1a", 0, 0, 0.7143], ["Zn", "1b", "1/3", "2/3", 0.0715], ["Zn", "1b", "1/3", "2/3", 0.2857], ["Zn", "1b", "1/3", "2/3", 0.4287], ["Zn", "1b", "1/3", "2/3", 0.6428], ["Zn", "1b", "1/3", "2/3", 0.8572], ["Zn", "1c", "2/3", "1/3", 0.2143], ["Zn", "1c", "2/3", "1/3", 0.5], ["Zn", "1c", "2/3", "1/3", 0.7857], ["Zn", "1c", "2/3", "1/3", 0.9286], ["S", "1a", 0, 0, 0.0535], ["S", "1a", 0, 0, 0.1965], ["S", "1a", 0, 0, 0.4108], ["S", "1a", 0, 0, 0.6249], ["S", "1a", 0, 0, 0.7678], ["S", "1b", "1/3", "2/3", 0.1251], ["S", "1b", "1/3", "2/3", 0.3392], ["S", "1b", "1/3", "2/3", 0.4822], ["S", "1b", "1/3", "2/3", 0.6965], ["S", "1b", "1/3", "2/3", 0.9108], ["S", "1c", "2/3", "1/3", 0.2679], ["S", "1c", "2/3", "1/3", 0.5535], ["S", "1c", "2/3", "1/3", 0.8392], ["S", "1c", "2/3", "1/3", 0.9822]], "relaxed_in": "r²SCAN", "starting_structure": "a calculated one from the Materials Project"}, "ground_state": {"method": "r²SCAN", "program": "dft", "energy_above_hull_meV_per_atom": 0, "magnetic_order": "none"}, "notes_on_the_results": {"notes": ["Without the coupling, neither edge is a threefold level that lies clear of the other bands, so no split-off energy is given.", "Spins at the valence edge: the band's two branches lie within 1 meV of each other. Near Γ they have no splitting that is linear in k, or one with a coefficient under 0.05 eV Å.", "Spins at the conduction edge: the band's two branches lie within 1 meV of each other. Near Γ they have no splitting that is linear in k, or one with a coefficient under 0.05 eV Å."]}, "run_times": {"this_property": ["r²SCAN+SOC single point with band energies (28 atoms, 36 k-points, with a search for the band edges over many further k-points): 1.8 min on 16 vCPUs (AMD EPYC)."]}}